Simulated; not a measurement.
{"formula": "C6H4I2N2O2", "space_group": "P2_1/c", "property": "orbital make-up of the electronic states", "method": {"name": "r²SCAN+rVV10, with Löwdin's projections of the states", "program": "our DFT code", "known_error": "In our tests on 61 crystals, our DFT code and VASP agreed within 0.05 eV on a centre and 1 point on a share nine times in ten, but another choice of orbitals often changes a share by 10 to 60% of itself, and typically moves a centre by 0.1 eV, or by 0.3 for an early metal's d and 0.7 for a metal's p."}, "notes": ["Our DFT code projects the states on free atoms' orbitals, made orthogonal by Löwdin's method, and our own script averages over energy, so counts and shares are approximate.", "A shell's centre is the mean energy of the middle 80% of its filled states, over all its element's atoms, and its marks are the means around their 10% and 90% points. Its count includes its share of the bonds, so a formally empty shell has one too.", "What a shell has below the lowest energy that is counted, as in the 2s bands of N, O and F, is left out, so its count can be short.", "Energies are from the valence-band top, and states are counted down to −12 eV. A shell may have gaps between its marks, so its centre is a mean and needn't be a level. Weight in a distant band can pull a mark far out, and the centre too.", "The shares of the highest filled and the lowest empty state are means over any states that are degenerate with them. Those within 0.3 eV can differ, since a flatter band nearby can outweigh that state.", "The rest of the states lies in shells that aren't named, such as most elements' outer s, or in no orbital, as between the atoms.", "These states are calculated without spin–orbit coupling, which would split I 5p."], "caution": "The crystal's structure or ground state is in some doubt; see the notes after the results.", "values": {"filled_shells": {"C 2p": {"electrons_per_atom": 2.6, "centre_eV": -5.18, "lower_mark_eV": -9.6, "upper_mark_eV": -1.3}, "H 1s": {"electrons_per_atom": 0.6, "centre_eV": -6.73, "lower_mark_eV": -9.9, "upper_mark_eV": -4.1}, "O 2p": {"electrons_per_atom": 4.3, "centre_eV": -4.91, "lower_mark_eV": -9.5, "upper_mark_eV": -2.5}, "N 2p": {"electrons_per_atom": 2.9, "centre_eV": -6.92, "lower_mark_eV": -9.9, "upper_mark_eV": -1.2}, "I 5p": {"electrons_per_atom": 4.9, "centre_eV": -2.08, "lower_mark_eV": -5.0, "upper_mark_eV": -0.8}}, "shares_within_0.3_eV_of_the_valence_band_top_percent": {"C 2p": 44, "I 5p": 28, "N 2p": 24, "O 2p": 1, "the rest": 2}, "shares_within_0.3_eV_of_the_conduction_band_bottom_percent": {"O 2p": 53, "N 2p": 37, "C 2p": 5, "I 5p": 1, "the rest": 4}, "shares_of_the_highest_filled_state_percent": {"C 2p": 43, "I 5p": 32, "N 2p": 22, "O 2p": 1, "the rest": 2}, "shares_of_the_lowest_empty_state_percent": {"O 2p": 53, "N 2p": 37, "C 2p": 4, "I 5p": 1, "the rest": 5}}, "structure": {"cell": {"a": 7.48, "b": 12.629, "c": 10.017, "beta": 106.28}, "sites": [["C", "4e", 0.0794, 0.0219, 0.252], ["C", "4e", 0.098, 0.6503, 0.4791], ["C", "4e", 0.0976, 0.1433, 0.0663], ["C", "4e", 0.1135, 0.5341, 0.2885], ["C", "4e", 0.1804, 0.0781, 0.1787], ["C", "4e", 0.1992, 0.5965, 0.4013], ["H", "4e", 0.1209, 0.7333, 0.6581], ["H", "4e", 0.1974, 0.4936, 0.2324], ["H", "4e", 0.3235, 0.6885, 0.6369], ["H", "4e", 0.3497, 0.6035, 0.433], ["O", "4e", 0.4541, 0.5118, 0.6943], ["O", "4e", 0.4731, 0.144, 0.2873], ["N", "4e", 0.1912, 0.711, 0.5901], ["N", "4e", 0.3847, 0.0693, 0.2232], ["I", "4e", 0.1992, 0.5775, 0.9205], ["I", "4e", 0.2562, 0.2273, 0.9595]], "relaxed_in": "r²SCAN+rVV10", "starting_structure": "a measured one from the Crystallography Open Database"}, "ground_state": {"method": "r²SCAN+rVV10", "program": "our DFT code", "energy_above_hull_meV_per_atom": 479, "magnetic_order": "none"}, "notes_on_the_results": {"notes": ["The remaining notes are on the crystal's structure and ground state.", "In our tests on crystals of molecules, so narrow a gap in r²SCAN+rVV10 was typically 25 to 40% narrower than HSE06's, which may itself be too narrow."]}, "run_times": {"this_property": ["Our DFT code, r²SCAN+rVV10 single point with density of states (64 atoms, 36 k-points, 240-point k-mesh for the density of states): 4.5 min on 16 vCPUs (Intel Xeon)."]}}